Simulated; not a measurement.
{"formula": "NiSi64", "space_group": "P-43m", "property": "phonon spectrum", "method": {"name": "harmonic phonons by finite displacements in r²SCAN", "program": "Our DFT code for the forces and phonopy 4.13 for the interpolation, with our own scripts for the force constants and sums", "known_error": "In our tests of r²SCAN, 11 of 136 crystals with a measured structure had an imaginary mode, and in 7 crystals whose lowest mode was at 20i to 73i cm⁻¹, VASP's lay within 9 cm⁻¹ of it."}, "notes": ["The force constants are from frozen waves at 4 distinct wavevectors, on a superlattice that is at least 21 Å across.", "The LO–TO splitting is from Born charges and ε∞ found by perturbation theory in our DFT code with r²SCAN.", "The zone's boundary is listed only where a wave doubles the cell.", "But for a few atoms, the crystal's cell is nearly 32 copies of a smaller one.", "The smaller cell's bands and phonon branches are folded into this one's zone, so a gap may be direct, or a state or mode lie at Γ, only by that folding.", "The dispersion's lines are in the reciprocal axes of the conventional cell, and run from Γ up to the wave that doubles the primitive cell. A point with * is interpolated, which is least sure for the lowest branches, and can make a real mode imaginary. At ζ = 0 the longitudinal modes have their shift for that direction. Only the lowest and the highest modes are listed, and … stands for the rest.", "A negative frequency is an imaginary one.", "The remaining notes are on the crystal's structure and ground state.", "In an intermetallic compound, boride, carbide or silicide of a transition metal, the gap in r²SCAN can be too wide as well as too narrow."], "caution": "Some of these results are doubtful; see the notes after them.", "values": {"has_imaginary_modes": true, "most_imaginary_frequency_cm-1": -39, "most_imaginary_at": "Γ", "highest_frequency_cm-1": 515, "optical_frequencies_at_gamma_cm-1": [-39, -39, -39, 107, 107, 116, 116, 116, 120, 120, 120, 129, 129, 129, 132, 132, 132, 133, 133, 133, 136, 136, 136, 138, 138, 143, 143, 143, 144, 144, 144, 144, 149, 149, 149, 154, 154, 154, 162, 162, 162, 200, 200, 200, 202, 202, 202, 204, 204, 204, 204, 204, 206, 210, 210, 210, 211, 211, 212, 213, 213, 213, 216, 216, 216, 243, 243, 244, 244, 244, 251, 283, 283, 285, 285, 285, 287, 287, 287, 289, 289, 289, 291, 352, 352, 352, 352, 352, 356, 356, 356, 356, 359, 359, 359, 378, 378, 378, 382, 409, 409, 409, 410, 410, 413, 413, 413, 413, 418, 418, 418, 421, 422, 422, 424, 424, 424, 424, 425, 425, 425, 438, 438, 438, 459, 459, 459, 462, 462, 462, 464, 464, 464, 464, 464, 467, 467, 467, 471, 471, 471, 471, 471, 472, 472, 472, 473, 475, 475, 475, 475, 476, 476, 476, 477, 477, 477, 478, 478, 478, 480, 480, 480, 487, 487, 487, 487, 487, 488, 488, 488, 490, 490, 490, 491, 491, 491, 492, 492, 493, 493, 493, 494, 495, 495, 495, 496, 496, 500, 515, 515, 515], "frequencies_at_zone_boundary_cm-1": {"R": [-37, -37, -37, 88, 88, 97, 97, 97, 99, 99, 99, 99, 99, 99, 99, 99, 106, 106, 106, 142, 142, 145, 145, 145, 148, 148, 148, 148, 148, 148, 149, 150, 150, 150, 150, 150, 150, 150, 150, 150, 161, 161, 161, 202, 202, 202, 205, 205, 205, 205, 205, 207, 207, 207, 207, 207, 207, 207, 208, 208, 208, 208, 208, 209, 212, 212, 212, 232, 232, 232, 232, 235, 235, 235, 241, 315, 315, 317, 317, 317, 323, 323, 323, 323, 323, 323, 323, 324, 324, 324, 324, 324, 324, 325, 325, 327, 327, 327, 331, 406, 406, 406, 408, 408, 412, 416, 416, 416, 416, 416, 416, 417, 417, 417, 417, 417, 417, 417, 417, 418, 418, 418, 424, 442, 442, 442, 461, 461, 461, 461, 461, 467, 467, 467, 467, 467, 468, 468, 468, 468, 468, 469, 469, 469, 471, 471, 471, 476, 476, 477, 477, 477, 478, 478, 478, 480, 480, 480, 482, 482, 483, 483, 483, 483, 484, 484, 484, 484, 484, 484, 486, 486, 486, 486, 488, 488, 488, 488, 496, 496, 496, 496, 496, 496, 496, 496, 496, 499, 499, 499, 499, 499, 499, 499, 499], "X": [-36, -36, -27, 81, 81, 84, 84, 118, 126, 128, 129, 131, 131, 132, 132, 136, 136, 136, 140, 141, 141, 142, 142, 145, 145, 150, 150, 153, 153, 153, 157, 157, 157, 159, 159, 160, 160, 160, 162, 162, 162, 162, 164, 164, 167, 175, 176, 176, 176, 177, 179, 179, 181, 182, 184, 184, 184, 185, 188, 188, 194, 219, 222, 222, 222, 222, 222, 222, 224, 244, 247, 248, 248, 249, 249, 249, 255, 319, 321, 322, 324, 324, 325, 326, 326, 329, 330, 330, 330, 333, 333, 333, 336, 341, 344, 376, 379, 379, 382, 385, 385, 385, 385, 387, 387, 387, 388, 388, 389, 391, 391, 417, 417, 420, 423, 423, 423, 424, 427, 439, 439, 440, 449, 454, 454, 455, 456, 459, 460, 461, 461, 463, 463, 464, 465, 465, 465, 466, 466, 466, 466, 466, 466, 467, 467, 468, 468, 469, 469, 473, 473, 474, 474, 476, 476, 479, 480, 480, 480, 481, 481, 482, 482, 482, 483, 483, 483, 484, 484, 484, 484, 484, 484, 486, 486, 486, 487, 487, 487, 487, 488, 489, 489, 490, 490, 490, 490, 493, 496, 498, 498, 501, 501, 509, 512], "M": [-34, -34, -28, 87, 93, 94, 94, 116, 118, 119, 119, 119, 123, 123, 125, 126, 126, 131, 131, 140, 151, 151, 152, 152, 152, 153, 155, 155, 155, 156, 156, 157, 159, 160, 160, 160, 164, 164, 164, 171, 171, 172, 172, 173, 175, 175, 176, 176, 176, 177, 178, 181, 181, 181, 182, 183, 184, 187, 187, 197, 197, 198, 198, 201, 201, 202, 204, 222, 222, 224, 224, 282, 283, 283, 283, 286, 286, 287, 288, 316, 318, 318, 320, 321, 323, 323, 324, 333, 334, 334, 335, 337, 338, 338, 338, 362, 364, 368, 368, 375, 375, 376, 376, 392, 393, 393, 393, 396, 398, 398, 398, 425, 425, 426, 426, 426, 430, 430, 432, 440, 440, 444, 445, 449, 449, 450, 454, 455, 455, 457, 459, 463, 464, 464, 464, 466, 466, 469, 469, 469, 470, 470, 470, 471, 471, 471, 472, 473, 473, 473, 473, 473, 474, 474, 476, 476, 476, 478, 478, 479, 480, 480, 480, 482, 482, 483, 483, 483, 483, 483, 484, 485, 485, 485, 486, 487, 487, 488, 489, 490, 490, 490, 490, 492, 492, 492, 494, 496, 500, 500, 500, 501, 501, 501, 502]}, "dispersion_cm-1": {"(ζ, 0, 0)": {"ζ = 0": [-39, -39, -39, 0, 0, 0, 107, 107, 116, 116, 116, 120, 120, 120, 129, 129, 129, 132, 132, 132, 133, 133, 133, 136, 136, 136, 138, 138, 143, 143, 143, 144, 144, 144, 144, 149, 149, 149, 154, 154, 154, "…", 494, 495, 495, 495, 496, 496, 500, 515, 515, 515], "ζ = 1/4*": [-38, -38, -33, 44, 44, 64, 111, 112, 112, 120, 120, 123, 123, 130, 130, 131, 134, 136, 137, 137, 137, "…", 493, 498, 504, 511, 511, 514], "ζ = 1/2": [-36, -36, -27, 81, 81, 84, 84, 118, 126, 128, 129, 131, 131, 132, 132, 136, 136, 136, 139, 141, 141, "…", 496, 498, 498, 501, 501, 509, 512]}, "(ζ, ζ, 0)": {"ζ = 0": [-39, -39, -39, 0, 0, 0, 107, 107, 116, 116, 116, 120, 120, 120, 129, 129, 129, 132, 132, 132, 133, 133, 133, 136, 136, 136, 138, 138, 143, 143, 143, 144, 144, 144, 144, 149, 149, 149, 154, 154, 154, "…", 494, 495, 495, 495, 496, 496, 500, 515, 515, 515], "ζ = 1/4*": [-36, -35, -32, 49, 62, 96, 111, 114, 115, 120, 120, 121, 122, 125, 128, "…", 501, 501, 508, 508, 511], "ζ = 1/2": [-34, -34, -28, 87, 93, 94, 94, 116, 119, 119, 119, 119, 123, 123, 125, 126, 126, 131, 131, 140, "…", 500, 500, 500, 501, 501, 501, 502]}, "(ζ, ζ, ζ)": {"ζ = 0": [-39, -39, -39, 0, 0, 0, 107, 107, 116, 116, 116, 120, 120, 120, 129, 129, 129, 132, 132, 132, 133, 133, 133, 136, 136, 136, 138, 138, 143, 143, 143, 144, 144, 144, 144, 149, 149, 149, 154, 154, 154, "…", 494, 495, 495, 495, 496, 496, 500, 515, 515, 515], "ζ = 1/4*": [-36, -36, -29, 61, 61, 109, 109, 111, 112, 112, 120, 120, 121, 122, 124, 124, 125, 130, 132, 132, 143, 143, 144, "…", 496, 499, 499, 499, 506, 508, 508], "ζ = 1/2": [-37, -37, -37, 88, 88, 97, 97, 97, 99, 99, 99, 99, 99, 99, 99, 99, 106, 106, 106, 142, 142, 145, 145, 145, 148, 148, 148, 148, 148, 148, 149, 149, 149, 149, 149, 149, 150, 150, 150, 150, 161, 161, 161, "…", 496, 496, 496, 496, 496, 499, 499, 499, 499, 499, 499, 499, 499]}}, "density_of_states": {"bin_width_cm-1": 40, "percent_of_modes": [0, 1, 4, 13, 11, 7, 2, 4, 7, 5, 8, 20, 17], "percent_imaginary": 1.5}, "mean_frequency_cm-1": null, "zero_point_energy_meV_per_atom": null, "vibrational_entropy_J_per_K_mol_atoms": null, "isochoric_heat_capacity_J_per_K_mol_atoms": null}, "structure": {"cell": {"a": 10.888}, "sites": [["Ni", "1a", 0, 0, 0], ["Si", "4e", 0.1268, 0.1268, 0.1268], ["Si", "4e", 0.2513, 0.2513, 0.2513], ["Si", "4e", 0.625, 0.625, 0.625], ["Si", "4e", 0.7499, 0.7499, 0.7499], ["Si", "6f", 0.2493, 0, 0], ["Si", "6g", 0.2501, 0.5, 0.5], ["Si", "12h", 0.2496, 0.5, 0], ["Si", "12i", 0.125, 0.125, 0.6256], ["Si", "12i", 0.3753, 0.3753, 0.1247]], "relaxed_in": "r²SCAN", "starting_structure": "a calculated one from the Open Quantum Materials Database"}, "ground_state": {"method": "r²SCAN", "program": "our DFT code", "energy_above_hull_meV_per_atom": 30, "magnetic_order": "none"}, "notes_on_the_results": {"notes": ["There are imaginary modes at 4 of the 4 wavevectors that were calculated. The lowest calculated mode is 39i cm⁻¹ at Γ. It has 81% of its kinetic energy on Ni and 19% on Si. Ni moves furthest. So the crystal would distort at 0 K, unless zero-point motion prevents it. Heat can make such a structure stable, which harmonic phonons can't show.", "The optical frequencies at Γ are without the shift of the longitudinal modes, which takes none above the highest.", "The sums over the modes don't count as values, since they need every mode to be real. With every imaginary mode, which is 1.5% of all, taken as a real one of the same size, the sums over the zone give a mean frequency of 330 cm⁻¹, a zero-point energy of 61.4 meV per atom, and at 298 K an entropy of 19.6 and a heat capacity of 19.8 J/(K·mol of atoms)."]}, "run_times": {"this_property": ["Our DFT code, r²SCAN single point, 92 runs: from 62 s (65 atoms, 4×4×4 k-mesh) to 6.3 min (130 atoms, 32 k-points) on 16 vCPUs, summing to 5.2 h.", "Our DFT code, r²SCAN DFPT permittivity and Born charges with their ground state (65 atoms, 32 k-points, further k-points of its own for the field's response): 3.5 min on 16 vCPUs (AMD EPYC).", "phonopy, phonon spectrum and thermal properties from given force constants (65 atoms): 9 s on 4 vCPUs (AMD EPYC).", "phonopy, phonon density of states from given force constants (65 atoms): 3 s on 4 vCPUs (AMD EPYC).", "phonopy, phonon dispersion from given force constants (65 atoms): 3 s on 4 vCPUs (AMD EPYC).", "Together these used 85 vCPU-hours."]}}